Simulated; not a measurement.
{"material": "amorphous Ga₀.₇Ba₀.₃O₁.₃₅ on 4H-SiC", "family": "amorphous insulators on GaN and silicon carbide", "design": {"channel": "4H-SiC", "host": "Ga", "guest": "Ba", "share": 0.3, "nitrogen": 0}, "what": "one periodic stack of amorphous Ga₀.₇Ba₀.₃O₁.₃₅ and 4H-SiC(0001), with two interfaces", "formula": "Ba13Ga30C120H24O70Si120", "method": "Quenched from the melt with the learned potential PET-MAD, and partly relaxed in r²SCAN with the channel's inner planes held. The barriers use this stack's line-up, HSE06 edges for the channel, and dielectric-dependent PBE0 edges for the vibrating glass. The channel is two mirrored halves, whose backs are capped with hydrogen and face each other across a gap.", "check_against_measurements": {"summary": "Barriers for holes were compared with 18 photoemission values from three groups, mostly of simple oxides on GaN. A change of insulator within one group's values was 0.63 eV off, against 1.03 eV for predicting no change, but among the metal oxides alone it was hardly better than predicting no change. Barriers for electrons failed the same check (1.6 eV off, no better than no change), and oxynitrides, the interface's own dipole and the other properties are unchecked.", "properties": {"barrier for holes": {"bar": "missed, with an error in a change of 0.63 eV, where 0.5 was allowed and predicting no change gives 1.03", "least_change_taken_as_resolved": "0.65 eV"}}, "failed": {"barrier for electrons": "an error in a change of 1.63 eV, against a bar of 0.50 and 1.60 for predicting no change"}}, "known_limit": "Against 12 measured cases on GaN and SiC, ten of this method's conduction edges were within about 0.8 eV, as often high as low. MgO's was about 3 eV too low, and that of an oxide of Al and Ti 1.5 eV too high. So a change in the barrier for electrons between insulators was no better than predicting none.", "caveats": ["By our own rule, a cell is partly crystallised if its cations' strongest Bragg peak is over half a perfect crystal's. Glassy ones have 0.15 to 0.4 of it, and some lie between.", "The hybrid's gaps of these glasses can miss those of real films by about 2 eV either way. Silica's is 9.9 eV against a measured 8.9 (Afanas'ev and Stesmans, 2000), and MgO's barriers on GaN are 2.3 eV for holes and 0.1 for electrons, against a measured 1.2 and 2.8 (Supardan and colleagues, 2019)."], "quench_ps": 13.8, "partly_crystallised": false, "strongest_bragg_peak_of_the_cations": 0.203, "barriers_ev": {"electrons": -0.373, "holes": 2.3}, "r2scan_gap_at_one_k_point_ev": 2.317, "largest_force_left_ev_angstrom": 0.264, "structure_from_learned_potential": {"lattice_angstrom": [[9.228, 5.328, 0.0], [-9.228, 5.328, 0.0], [0.0, 0.0, 47.428]], "sites_fractional": [["Si", 0.0006, 0.5066, 0.5802], ["Si", 0.1683, 0.8398, 0.578], ["Si", 0.0044, 0.0083, 0.5789], ["Si", 0.1715, 0.3426, 0.5775], ["Si", 0.3381, 0.6721, 0.5784], ["Si", 0.3378, 0.1762, 0.5766], ["Si", 0.5037, 0.5068, 0.5756], ["Si", 0.6713, 0.8393, 0.5782], ["Si", 0.5008, 0.0041, 0.578], ["Si", 0.6684, 0.3381, 0.578], ["Si", 0.8357, 0.6688, 0.5792], ["Si", 0.8363, 0.1724, 0.5785], ["C", 0.1697, 0.6715, 0.5659], ["C", 0.3353, 0.0063, 0.5643], ["C", 0.1697, 0.173, 0.5645], ["C", 0.3368, 0.5066, 0.564], ["C", 0.5034, 0.8384, 0.5649], ["C", 0.5038, 0.3398, 0.5639], ["C", 0.6712, 0.6727, 0.5645], ["C", 0.8365, 0.0053, 0.5651], ["C", 0.6686, 0.1707, 0.5653], ["C", 0.8349, 0.5031, 0.5649], ["C", 0.0009, 0.8385, 0.5655], ["C", 0.0021, 0.34, 0.5652], ["Si", 0.1669, 0.6671, 0.5254], ["Si", 0.3334, 0.0008, 0.5247], ["Si", 0.1667, 0.1672, 0.5248], ["Si", 0.3335, 0.5012, 0.5244], ["Si", 0.5005, 0.8341, 0.525], ["Si", 0.5008, 0.3343, 0.5243], ["Si", 0.6679, 0.6679, 0.5247], ["Si", 0.8338, 0.0007, 0.5251], ["Si", 0.6673, 0.1674, 0.5251], ["Si", 0.8338, 0.5004, 0.5252], ["Si", 0.9998, 0.8342, 0.5253], ["Si", 1.0, 0.3347, 0.5253], ["C", 0.1667, 0.5, 0.5116], ["C", 0.3333, 0.8333, 0.5116], ["C", 0.1667, 1.0, 0.5116], ["C", 0.3333, 0.3333, 0.5116], ["C", 0.5, 0.6667, 0.5116], ["C", 0.5, 0.1667, 0.5116], ["C", 0.6667, 0.5, 0.5116], ["C", 0.8333, 0.8333, 0.5116], ["C", 0.6667, 1.0, 0.5116], ["C", 0.8333, 0.3333, 0.5116], ["C", 0.0, 0.6667, 0.5116], ["C", 0.0, 0.1667, 0.5116], ["Si", 0.1667, 0.5, 0.4716], ["Si", 0.3333, 0.8333, 0.4716], ["Si", 0.1667, 1.0, 0.4716], ["Si", 0.3333, 0.3333, 0.4716], ["Si", 0.5, 0.6667, 0.4716], ["Si", 0.5, 0.1667, 0.4716], ["Si", 0.6667, 0.5, 0.4716], ["Si", 0.8333, 0.8333, 0.4716], ["Si", 0.6667, 1.0, 0.4716], ["Si", 0.8333, 0.3333, 0.4716], ["Si", 0.0, 0.6667, 0.4716], ["Si", 0.0, 0.1667, 0.4716], ["C", 0.1667, 0.6667, 0.4583], ["C", 0.3333, 0.0, 0.4583], ["C", 0.1667, 0.1667, 0.4583], ["C", 0.3333, 0.5, 0.4583], ["C", 0.5, 0.8333, 0.4583], ["C", 0.5, 0.3333, 0.4583], ["C", 0.6667, 0.6667, 0.4583], ["C", 0.8333, 0.0, 0.4583], ["C", 0.6667, 0.1667, 0.4583], ["C", 0.8333, 0.5, 0.4583], ["C", 0.0, 0.8333, 0.4583], ["C", 0.0, 0.3333, 0.4583], ["Si", 0.1667, 0.6667, 0.4185], ["Si", 0.3333, 0.0, 0.4185], ["Si", 0.1667, 0.1667, 0.4185], ["Si", 0.3333, 0.5, 0.4185], ["Si", 0.5, 0.8333, 0.4185], ["Si", 0.5, 0.3333, 0.4185], ["Si", 0.6667, 0.6667, 0.4185], ["Si", 0.8333, 0.0, 0.4185], ["Si", 0.6667, 0.1667, 0.4185], ["Si", 0.8333, 0.5, 0.4185], ["Si", 0.0, 0.8333, 0.4185], ["Si", 0.0, 0.3333, 0.4185], ["C", 1.0, 0.5, 0.4054], ["C", 0.1667, 0.8333, 0.4054], ["C", 0.0, 0.0, 0.4054], ["C", 0.1667, 0.3333, 0.4054], ["C", 0.3333, 0.6667, 0.4054], ["C", 0.3333, 0.1667, 0.4054], ["C", 0.5, 0.5, 0.4054], ["C", 0.6667, 0.8333, 0.4054], ["C", 0.5, 1.0, 0.4054], ["C", 0.6667, 0.3333, 0.4054], ["C", 0.8333, 0.6667, 0.4054], ["C", 0.8333, 0.1667, 0.4054], ["Si", 1.0, 0.5, 0.3655], ["Si", 0.1667, 0.8333, 0.3655], ["Si", 0.0, 0.0, 0.3655], ["Si", 0.1667, 0.3333, 0.3655], ["Si", 0.3333, 0.6667, 0.3655], ["Si", 0.3333, 0.1667, 0.3655], ["Si", 0.5, 0.5, 0.3655], ["Si", 0.6667, 0.8333, 0.3655], ["Si", 0.5, 1.0, 0.3655], ["Si", 0.6667, 0.3333, 0.3655], ["Si", 0.8333, 0.6667, 0.3655], ["Si", 0.8333, 0.1667, 0.3655], ["C", 0.1667, 0.6667, 0.3522], ["C", 0.3333, 0.0, 0.3522], ["C", 0.1667, 0.1667, 0.3522], ["C", 0.3333, 0.5, 0.3522], ["C", 0.5, 0.8333, 0.3522], ["C", 0.5, 0.3333, 0.3522], ["C", 0.6667, 0.6667, 0.3522], ["C", 0.8333, 0.0, 0.3522], ["C", 0.6667, 0.1667, 0.3522], ["C", 0.8333, 0.5, 0.3522], ["C", 0.0, 0.8333, 0.3522], ["C", 0.0, 0.3333, 0.3522], ["H", 0.1667, 0.6667, 0.3296], ["H", 0.3333, 0.0, 0.3296], ["H", 0.1667, 0.1667, 0.3296], ["H", 0.3333, 0.5, 0.3296], ["H", 0.5, 0.8333, 0.3296], ["H", 0.5, 0.3333, 0.3296], ["H", 0.6667, 0.6667, 0.3296], ["H", 0.8333, 0.0, 0.3296], ["H", 0.6667, 0.1667, 0.3296], ["H", 0.8333, 0.5, 0.3296], ["H", 0.0, 0.8333, 0.3296], ["H", 0.0, 0.3333, 0.3296], ["Si", 0.9978, 0.4986, 0.9974], ["Si", 0.167, 0.8313, 0.9999], ["Si", 0.9987, 0.9949, 0.0017], ["Si", 0.1615, 0.3303, 0.9997], ["Si", 0.3317, 0.6655, 0.9994], ["Si", 0.331, 0.1685, 0.0002], ["Si", 0.5006, 0.4988, 0.9986], ["Si", 0.6666, 0.8321, 0.0022], ["Si", 0.4999, 0.0011, 0.0013], ["Si", 0.6632, 0.3276, 0.9995], ["Si", 0.8296, 0.6614, 0.0002], ["Si", 0.8331, 0.1647, 0.0008], ["C", 0.1654, 0.6645, 0.0126], ["C", 0.3325, 0.0012, 0.0129], ["C", 0.1642, 0.1644, 0.0133], ["C", 0.332, 0.4978, 0.0121], ["C", 0.4991, 0.8327, 0.0136], ["C", 0.4989, 0.3322, 0.0131], ["C", 0.6648, 0.6647, 0.0133], ["C", 0.8339, 0.9986, 0.0141], ["C", 0.6669, 0.1648, 0.0138], ["C", 0.8299, 0.4955, 0.0125], ["C", 0.9989, 0.8291, 0.0138], ["C", 0.9978, 0.3326, 0.013], ["Si", 0.166, 0.6658, 0.0526], ["Si", 0.3331, 0.0003, 0.053], ["Si", 0.1665, 0.1665, 0.0532], ["Si", 0.333, 0.4997, 0.0524], ["Si", 0.4995, 0.8331, 0.0534], ["Si", 0.5, 0.3335, 0.0529], ["Si", 0.666, 0.6657, 0.0531], ["Si", 0.8336, 0.0, 0.0537], ["Si", 0.667, 0.1668, 0.0533], ["Si", 0.8328, 0.499, 0.0525], ["Si", 0.9999, 0.8323, 0.0533], ["Si", 0.9997, 0.3339, 0.0527], ["C", 0.1667, 0.5, 0.0662], ["C", 0.3333, 0.8333, 0.0662], ["C", 0.1667, 1.0, 0.0662], ["C", 0.3333, 0.3333, 0.0662], ["C", 0.5, 0.6667, 0.0662], ["C", 0.5, 0.1667, 0.0662], ["C", 0.6667, 0.5, 0.0662], ["C", 0.8333, 0.8333, 0.0662], ["C", 0.6667, 1.0, 0.0662], ["C", 0.8333, 0.3333, 0.0662], ["C", 0.0, 0.6667, 0.0662], ["C", 0.0, 0.1667, 0.0662], ["Si", 0.1667, 0.5, 0.1062], ["Si", 0.3333, 0.8333, 0.1062], ["Si", 0.1667, 1.0, 0.1062], ["Si", 0.3333, 0.3333, 0.1062], ["Si", 0.5, 0.6667, 0.1062], ["Si", 0.5, 0.1667, 0.1062], ["Si", 0.6667, 0.5, 0.1062], ["Si", 0.8333, 0.8333, 0.1062], ["Si", 0.6667, 1.0, 0.1062], ["Si", 0.8333, 0.3333, 0.1062], ["Si", 0.0, 0.6667, 0.1062], ["Si", 0.0, 0.1667, 0.1062], ["C", 0.1667, 0.6667, 0.1195], ["C", 0.3333, 0.0, 0.1195], ["C", 0.1667, 0.1667, 0.1195], ["C", 0.3333, 0.5, 0.1195], ["C", 0.5, 0.8333, 0.1195], ["C", 0.5, 0.3333, 0.1195], ["C", 0.6667, 0.6667, 0.1195], ["C", 0.8333, 0.0, 0.1195], ["C", 0.6667, 0.1667, 0.1195], ["C", 0.8333, 0.5, 0.1195], ["C", 0.0, 0.8333, 0.1195], ["C", 0.0, 0.3333, 0.1195], ["Si", 0.1667, 0.6667, 0.1593], ["Si", 0.3333, 0.0, 0.1593], ["Si", 0.1667, 0.1667, 0.1593], ["Si", 0.3333, 0.5, 0.1593], ["Si", 0.5, 0.8333, 0.1593], ["Si", 0.5, 0.3333, 0.1593], ["Si", 0.6667, 0.6667, 0.1593], ["Si", 0.8333, 0.0, 0.1593], ["Si", 0.6667, 0.1667, 0.1593], ["Si", 0.8333, 0.5, 0.1593], ["Si", 0.0, 0.8333, 0.1593], ["Si", 0.0, 0.3333, 0.1593], ["C", 1.0, 0.5, 0.1724], ["C", 0.1667, 0.8333, 0.1724], ["C", 0.0, 0.0, 0.1724], ["C", 0.1667, 0.3333, 0.1724], ["C", 0.3333, 0.6667, 0.1724], ["C", 0.3333, 0.1667, 0.1724], ["C", 0.5, 0.5, 0.1724], ["C", 0.6667, 0.8333, 0.1724], ["C", 0.5, 1.0, 0.1724], ["C", 0.6667, 0.3333, 0.1724], ["C", 0.8333, 0.6667, 0.1724], ["C", 0.8333, 0.1667, 0.1724], ["Si", 1.0, 0.5, 0.2124], ["Si", 0.1667, 0.8333, 0.2124], ["Si", 0.0, 0.0, 0.2124], ["Si", 0.1667, 0.3333, 0.2124], ["Si", 0.3333, 0.6667, 0.2124], ["Si", 0.3333, 0.1667, 0.2124], ["Si", 0.5, 0.5, 0.2124], ["Si", 0.6667, 0.8333, 0.2124], ["Si", 0.5, 1.0, 0.2124], ["Si", 0.6667, 0.3333, 0.2124], ["Si", 0.8333, 0.6667, 0.2124], ["Si", 0.8333, 0.1667, 0.2124], ["C", 0.1667, 0.6667, 0.2256], ["C", 0.3333, 0.0, 0.2256], ["C", 0.1667, 0.1667, 0.2256], ["C", 0.3333, 0.5, 0.2256], ["C", 0.5, 0.8333, 0.2256], ["C", 0.5, 0.3333, 0.2256], ["C", 0.6667, 0.6667, 0.2256], ["C", 0.8333, 0.0, 0.2256], ["C", 0.6667, 0.1667, 0.2256], ["C", 0.8333, 0.5, 0.2256], ["C", 0.0, 0.8333, 0.2256], ["C", 0.0, 0.3333, 0.2256], ["H", 0.1667, 0.6667, 0.2482], ["H", 0.3333, 0.0, 0.2482], ["H", 0.1667, 0.1667, 0.2482], ["H", 0.3333, 0.5, 0.2482], ["H", 0.5, 0.8333, 0.2482], ["H", 0.5, 0.3333, 0.2482], ["H", 0.6667, 0.6667, 0.2482], ["H", 0.8333, 0.0, 0.2482], ["H", 0.6667, 0.1667, 0.2482], ["H", 0.8333, 0.5, 0.2482], ["H", 0.0, 0.8333, 0.2482], ["H", 0.0, 0.3333, 0.2482], ["O", 0.7379, 0.3941, 0.7601], ["Ga", 0.0474, 0.3222, 0.7487], ["O", 0.3437, 0.0095, 0.6646], ["O", 0.213, 0.3596, 0.8145], ["Ga", 0.8367, 0.9973, 0.9489], ["O", 0.4257, 0.7086, 0.8647], ["Ga", 0.5858, 0.7655, 0.8893], ["O", 0.3252, 0.4012, 0.7173], ["O", 0.657, 0.3386, 0.6128], ["O", 0.8973, 0.0467, 0.8099], ["O", 0.5353, 0.3304, 0.9167], ["O", 0.8356, 0.6623, 0.6132], ["Ga", 0.4782, 0.1905, 0.8862], ["O", 0.5492, 0.6783, 0.667], ["O", 0.9225, 0.2798, 0.7825], ["Ba", 0.8704, 0.8461, 0.6541], ["Ga", 0.9595, 0.9871, 0.7463], ["O", 0.4493, 0.7028, 0.8019], ["Ba", 0.2236, 0.3434, 0.8702], ["Ba", 0.6694, 0.938, 0.7101], ["O", 0.4887, 0.0053, 0.6124], ["O", 0.9338, 0.2923, 0.7199], ["O", 0.3529, 0.1545, 0.856], ["Ga", 0.2563, 0.2862, 0.9406], ["O", 0.0065, 0.8235, 0.9128], ["Ba", 0.2222, 0.717, 0.6558], ["O", 0.3537, 0.6708, 0.6132], ["Ga", 0.0525, 0.2132, 0.7984], ["Ga", 0.8756, 0.5467, 0.6409], ["O", 0.8555, 0.7243, 0.8157], ["O", 0.859, 0.0038, 0.9119], ["O", 0.1621, 0.8368, 0.9655], ["O", 0.7776, 0.9649, 0.7596], ["Ga", 0.3312, 0.5074, 0.7896], ["O", 0.8906, 0.4072, 0.667], ["Ga", 0.0215, 0.9948, 0.9014], ["O", 0.3466, 0.6846, 0.9652], ["O", 0.2091, 0.499, 0.7596], ["Ga", 0.7441, 0.2097, 0.8456], ["O", 0.1331, 0.8018, 0.8627], ["O", 0.6329, 0.0196, 0.8239], ["O", 0.9398, 0.9626, 0.7089], ["Ga", 0.7412, 0.0704, 0.7865], ["O", 0.4393, 0.2162, 0.7435], ["Ba", 0.2516, 0.7785, 0.9051], ["O", 0.1767, 0.8567, 0.6123], ["Ga", 0.4648, 0.3979, 0.7395], ["O", 0.536, 0.8614, 0.9143], ["Ga", 0.3058, 0.5613, 0.7212], ["Ga", 0.5223, 0.3722, 0.6323], ["Ba", 0.6979, 0.7, 0.7749], ["O", 0.649, 0.3008, 0.9653], ["O", 0.0154, 0.2027, 0.6661], ["O", 0.4127, 0.051, 0.914], ["Ga", 0.8716, 0.4333, 0.7888], ["O", 0.8299, 0.6661, 0.9659], ["O", 0.6515, 0.6479, 0.9023], ["Ba", 0.231, 0.1352, 0.694], ["O", 0.0327, 0.0099, 0.8616], ["O", 0.1461, 0.3126, 0.9658], ["Ga", 0.6157, 0.2137, 0.7414], ["O", 0.1952, 0.9505, 0.8079], ["O", 0.7624, 0.3525, 0.8211], ["O", 0.9848, 0.9775, 0.9662], ["O", 0.3468, 0.4476, 0.9174], ["O", 0.9838, 0.6996, 0.6663], ["Ga", 0.3317, 0.0187, 0.6275], ["Ga", 0.504, 0.842, 0.9509], ["O", 0.46, 0.4524, 0.777], ["Ga", 0.5341, 0.8154, 0.8344], ["O", 0.0107, 0.0299, 0.6135], ["O", 0.0294, 0.6185, 0.7865], ["O", 0.4124, 0.3471, 0.664], ["Ga", 0.5363, 0.5026, 0.9261], ["O", 0.5857, 0.0795, 0.7706], ["Ba", 0.4722, 0.2242, 0.8014], ["O", 0.0904, 0.178, 0.7611], ["Ba", 0.8423, 0.3218, 0.9272], ["O", 0.6867, 0.4931, 0.6584], ["Ba", 0.3163, 0.8148, 0.7688], ["O", 0.1641, 0.5348, 0.6964], ["O", 0.9975, 0.5199, 0.6144], ["Ga", 0.0119, 0.3549, 0.6841], ["O", 0.829, 0.1482, 0.966], ["Ga", 0.5519, 0.5141, 0.6817], ["O", 0.5036, 0.5097, 0.6109], ["O", 0.902, 0.2003, 0.8592], ["Ba", 0.8478, 0.6515, 0.8638], ["Ba", 0.8844, 0.5543, 0.7126], ["O", 0.6682, 0.8303, 0.613], ["O", 0.8433, 0.1732, 0.6131], ["Ga", 0.0177, 0.2006, 0.628], ["Ga", 0.4806, 0.1709, 0.9447], ["O", 0.4984, 0.0024, 0.9663], ["O", 0.3312, 0.1801, 0.9648], ["O", 0.6648, 0.2477, 0.876], ["O", 0.6222, 0.5393, 0.7186], ["Ga", 0.0195, 0.7879, 0.7953], ["O", 0.4321, 0.7435, 0.7308], ["O", 0.7049, 0.8464, 0.8559], ["O", 0.6697, 0.8461, 0.9667], ["O", 0.9919, 0.4946, 0.9638], ["Ga", 0.5119, 0.6716, 0.6292], ["Ga", 0.8718, 0.0202, 0.8484], ["Ga", 0.187, 0.9725, 0.8467], ["O", 0.9865, 0.8405, 0.7599], ["O", 0.1781, 0.1623, 0.9113], ["O", 0.5077, 0.4962, 0.9647], ["Ga", 0.9931, 0.8086, 0.9503], ["Ba", 0.6621, 0.1702, 0.6547], ["O", 0.3558, 0.19, 0.6119], ["O", 0.175, 0.3483, 0.6116], ["O", 0.6325, 0.1518, 0.7078]]}, "structure_after_r2scan": {"lattice_angstrom": [[9.228, 5.328, 0.0], [-9.228, 5.328, 0.0], [0.0, 0.0, 47.428]], "sites_fractional": [["Si", 0.9988, 0.5033, 0.5793], ["Si", 0.1667, 0.8357, 0.5777], ["Si", 0.0027, 0.0036, 0.5782], ["Si", 0.17, 0.3391, 0.5774], ["Si", 0.338, 0.6691, 0.5782], ["Si", 0.3358, 0.1711, 0.5764], ["Si", 0.502, 0.5024, 0.5755], ["Si", 0.6703, 0.8363, 0.578], ["Si", 0.5009, 0.001, 0.5774], ["Si", 0.6671, 0.3344, 0.5774], ["Si", 0.833, 0.6652, 0.5789], ["Si", 0.8356, 0.1692, 0.578], ["C", 0.1691, 0.6685, 0.5658], ["C", 0.3341, 0.0025, 0.5642], ["C", 0.1687, 0.1698, 0.5645], ["C", 0.3357, 0.5032, 0.564], ["C", 0.5028, 0.8357, 0.5647], ["C", 0.5017, 0.3357, 0.5638], ["C", 0.6691, 0.6693, 0.5644], ["C", 0.8355, 0.0022, 0.5648], ["C", 0.6682, 0.1679, 0.565], ["C", 0.8332, 0.5005, 0.5646], ["C", 0.9993, 0.8344, 0.5654], ["C", 0.0012, 0.3373, 0.565], ["Si", 0.1671, 0.6666, 0.5253], ["Si", 0.3332, 0.0002, 0.5246], ["Si", 0.1667, 0.1668, 0.5247], ["Si", 0.3333, 0.5006, 0.5244], ["Si", 0.5004, 0.8336, 0.5249], ["Si", 0.5004, 0.3337, 0.5242], ["Si", 0.6675, 0.6674, 0.5247], ["Si", 0.8335, 0.0001, 0.525], ["Si", 0.6673, 0.1669, 0.5249], ["Si", 0.8334, 0.4999, 0.525], ["Si", 0.9994, 0.8333, 0.5252], ["Si", 0.9999, 0.3342, 0.5251], ["C", 0.1667, 0.5, 0.5116], ["C", 0.3333, 0.8333, 0.5116], ["C", 0.1667, 1.0, 0.5116], ["C", 0.3333, 0.3333, 0.5116], ["C", 0.5, 0.6667, 0.5116], ["C", 0.5, 0.1667, 0.5116], ["C", 0.6667, 0.5, 0.5116], ["C", 0.8333, 0.8333, 0.5116], ["C", 0.6667, 1.0, 0.5116], ["C", 0.8333, 0.3333, 0.5116], ["C", 0.0, 0.6667, 0.5116], ["C", 0.0, 0.1667, 0.5116], ["Si", 0.1667, 0.5, 0.4716], ["Si", 0.3333, 0.8333, 0.4716], ["Si", 0.1667, 1.0, 0.4716], ["Si", 0.3333, 0.3333, 0.4716], ["Si", 0.5, 0.6667, 0.4716], ["Si", 0.5, 0.1667, 0.4716], ["Si", 0.6667, 0.5, 0.4716], ["Si", 0.8333, 0.8333, 0.4716], ["Si", 0.6667, 1.0, 0.4716], ["Si", 0.8333, 0.3333, 0.4716], ["Si", 0.0, 0.6667, 0.4716], ["Si", 0.0, 0.1667, 0.4716], ["C", 0.1667, 0.6667, 0.4583], ["C", 0.3333, 0.0, 0.4583], ["C", 0.1667, 0.1667, 0.4583], ["C", 0.3333, 0.5, 0.4583], ["C", 0.5, 0.8333, 0.4583], ["C", 0.5, 0.3333, 0.4583], ["C", 0.6667, 0.6667, 0.4583], ["C", 0.8333, 0.0, 0.4583], ["C", 0.6667, 0.1667, 0.4583], ["C", 0.8333, 0.5, 0.4583], ["C", 0.0, 0.8333, 0.4583], ["C", 0.0, 0.3333, 0.4583], ["Si", 0.1667, 0.6667, 0.4185], ["Si", 0.3333, 0.0, 0.4185], ["Si", 0.1667, 0.1667, 0.4185], ["Si", 0.3333, 0.5, 0.4185], ["Si", 0.5, 0.8333, 0.4185], ["Si", 0.5, 0.3333, 0.4185], ["Si", 0.6667, 0.6667, 0.4185], ["Si", 0.8333, 0.0, 0.4185], ["Si", 0.6667, 0.1667, 0.4185], ["Si", 0.8333, 0.5, 0.4185], ["Si", 0.0, 0.8333, 0.4185], ["Si", 0.0, 0.3333, 0.4185], ["C", 1.0, 0.5, 0.4054], ["C", 0.1667, 0.8333, 0.4054], ["C", 0.0, 0.0, 0.4054], ["C", 0.1667, 0.3333, 0.4054], ["C", 0.3333, 0.6667, 0.4054], ["C", 0.3333, 0.1667, 0.4054], ["C", 0.5, 0.5, 0.4054], ["C", 0.6667, 0.8333, 0.4054], ["C", 0.5, 1.0, 0.4054], ["C", 0.6667, 0.3333, 0.4054], ["C", 0.8333, 0.6667, 0.4054], ["C", 0.8333, 0.1667, 0.4054], ["Si", 1.0, 0.5, 0.3655], ["Si", 0.1667, 0.8333, 0.3655], ["Si", 0.0, 0.0, 0.3655], ["Si", 0.1667, 0.3333, 0.3655], ["Si", 0.3333, 0.6667, 0.3655], ["Si", 0.3333, 0.1667, 0.3655], ["Si", 0.5, 0.5, 0.3655], ["Si", 0.6667, 0.8333, 0.3655], ["Si", 0.5, 1.0, 0.3655], ["Si", 0.6667, 0.3333, 0.3655], ["Si", 0.8333, 0.6667, 0.3655], ["Si", 0.8333, 0.1667, 0.3655], ["C", 0.1667, 0.6667, 0.3522], ["C", 0.3333, 0.0, 0.3522], ["C", 0.1667, 0.1667, 0.3522], ["C", 0.3333, 0.5, 0.3522], ["C", 0.5, 0.8333, 0.3522], ["C", 0.5, 0.3333, 0.3522], ["C", 0.6667, 0.6667, 0.3522], ["C", 0.8333, 0.0, 0.3522], ["C", 0.6667, 0.1667, 0.3522], ["C", 0.8333, 0.5, 0.3522], ["C", 0.0, 0.8333, 0.3522], ["C", 0.0, 0.3333, 0.3522], ["H", 0.1667, 0.6667, 0.3296], ["H", 0.3333, 0.0, 0.3296], ["H", 0.1667, 0.1667, 0.3296], ["H", 0.3333, 0.5, 0.3296], ["H", 0.5, 0.8333, 0.3296], ["H", 0.5, 0.3333, 0.3296], ["H", 0.6667, 0.6667, 0.3296], ["H", 0.8333, 0.0, 0.3296], ["H", 0.6667, 0.1667, 0.3296], ["H", 0.8333, 0.5, 0.3296], ["H", 0.0, 0.8333, 0.3296], ["H", 0.0, 0.3333, 0.3296], ["Si", 0.997, 0.4983, 0.9974], ["Si", 0.1665, 0.8305, 0.0], ["Si", 0.9984, 0.9947, 0.0018], ["Si", 0.161, 0.3298, 0.9996], ["Si", 0.3305, 0.664, 0.9994], ["Si", 0.3302, 0.1675, 0.0005], ["Si", 0.4997, 0.4975, 0.9986], ["Si", 0.6663, 0.8311, 0.0023], ["Si", 0.4994, 0.9997, 0.0013], ["Si", 0.6617, 0.3264, 0.9999], ["Si", 0.8277, 0.66, 0.0004], ["Si", 0.8324, 0.1642, 0.0004], ["C", 0.1648, 0.6638, 0.0126], ["C", 0.3322, 0.0003, 0.0129], ["C", 0.1636, 0.1638, 0.0133], ["C", 0.3315, 0.4971, 0.012], ["C", 0.4985, 0.8315, 0.0135], ["C", 0.4979, 0.3314, 0.0132], ["C", 0.6637, 0.6637, 0.0134], ["C", 0.8335, 0.9983, 0.0139], ["C", 0.6664, 0.1638, 0.0138], ["C", 0.829, 0.4946, 0.0125], ["C", 0.9983, 0.8286, 0.0136], ["C", 0.9972, 0.3322, 0.0127], ["Si", 0.1659, 0.6655, 0.0525], ["Si", 0.3331, 0.0002, 0.0531], ["Si", 0.1663, 0.1663, 0.0532], ["Si", 0.3329, 0.4994, 0.0524], ["Si", 0.4994, 0.8328, 0.0533], ["Si", 0.4998, 0.3333, 0.0529], ["Si", 0.6658, 0.6656, 0.0532], ["Si", 0.8336, 0.0, 0.0536], ["Si", 0.667, 0.1666, 0.0533], ["Si", 0.8326, 0.4987, 0.0525], ["Si", 0.9997, 0.8321, 0.0533], ["Si", 0.9995, 0.3337, 0.0526], ["C", 0.1667, 0.5, 0.0662], ["C", 0.3333, 0.8333, 0.0662], ["C", 0.1667, 1.0, 0.0662], ["C", 0.3333, 0.3333, 0.0662], ["C", 0.5, 0.6667, 0.0662], ["C", 0.5, 0.1667, 0.0662], ["C", 0.6667, 0.5, 0.0662], ["C", 0.8333, 0.8333, 0.0662], ["C", 0.6667, 1.0, 0.0662], ["C", 0.8333, 0.3333, 0.0662], ["C", 0.0, 0.6667, 0.0662], ["C", 0.0, 0.1667, 0.0662], ["Si", 0.1667, 0.5, 0.1062], ["Si", 0.3333, 0.8333, 0.1062], ["Si", 0.1667, 1.0, 0.1062], ["Si", 0.3333, 0.3333, 0.1062], ["Si", 0.5, 0.6667, 0.1062], ["Si", 0.5, 0.1667, 0.1062], ["Si", 0.6667, 0.5, 0.1062], ["Si", 0.8333, 0.8333, 0.1062], ["Si", 0.6667, 1.0, 0.1062], ["Si", 0.8333, 0.3333, 0.1062], ["Si", 0.0, 0.6667, 0.1062], ["Si", 0.0, 0.1667, 0.1062], ["C", 0.1667, 0.6667, 0.1195], ["C", 0.3333, 0.0, 0.1195], ["C", 0.1667, 0.1667, 0.1195], ["C", 0.3333, 0.5, 0.1195], ["C", 0.5, 0.8333, 0.1195], ["C", 0.5, 0.3333, 0.1195], ["C", 0.6667, 0.6667, 0.1195], ["C", 0.8333, 0.0, 0.1195], ["C", 0.6667, 0.1667, 0.1195], ["C", 0.8333, 0.5, 0.1195], ["C", 0.0, 0.8333, 0.1195], ["C", 0.0, 0.3333, 0.1195], ["Si", 0.1667, 0.6667, 0.1593], ["Si", 0.3333, 0.0, 0.1593], ["Si", 0.1667, 0.1667, 0.1593], ["Si", 0.3333, 0.5, 0.1593], ["Si", 0.5, 0.8333, 0.1593], ["Si", 0.5, 0.3333, 0.1593], ["Si", 0.6667, 0.6667, 0.1593], ["Si", 0.8333, 0.0, 0.1593], ["Si", 0.6667, 0.1667, 0.1593], ["Si", 0.8333, 0.5, 0.1593], ["Si", 0.0, 0.8333, 0.1593], ["Si", 0.0, 0.3333, 0.1593], ["C", 1.0, 0.5, 0.1724], ["C", 0.1667, 0.8333, 0.1724], ["C", 0.0, 0.0, 0.1724], ["C", 0.1667, 0.3333, 0.1724], ["C", 0.3333, 0.6667, 0.1724], ["C", 0.3333, 0.1667, 0.1724], ["C", 0.5, 0.5, 0.1724], ["C", 0.6667, 0.8333, 0.1724], ["C", 0.5, 1.0, 0.1724], ["C", 0.6667, 0.3333, 0.1724], ["C", 0.8333, 0.6667, 0.1724], ["C", 0.8333, 0.1667, 0.1724], ["Si", 1.0, 0.5, 0.2124], ["Si", 0.1667, 0.8333, 0.2124], ["Si", 0.0, 0.0, 0.2124], ["Si", 0.1667, 0.3333, 0.2124], ["Si", 0.3333, 0.6667, 0.2124], ["Si", 0.3333, 0.1667, 0.2124], ["Si", 0.5, 0.5, 0.2124], ["Si", 0.6667, 0.8333, 0.2124], ["Si", 0.5, 1.0, 0.2124], ["Si", 0.6667, 0.3333, 0.2124], ["Si", 0.8333, 0.6667, 0.2124], ["Si", 0.8333, 0.1667, 0.2124], ["C", 0.1667, 0.6667, 0.2256], ["C", 0.3333, 0.0, 0.2256], ["C", 0.1667, 0.1667, 0.2256], ["C", 0.3333, 0.5, 0.2256], ["C", 0.5, 0.8333, 0.2256], ["C", 0.5, 0.3333, 0.2256], ["C", 0.6667, 0.6667, 0.2256], ["C", 0.8333, 0.0, 0.2256], ["C", 0.6667, 0.1667, 0.2256], ["C", 0.8333, 0.5, 0.2256], ["C", 0.0, 0.8333, 0.2256], ["C", 0.0, 0.3333, 0.2256], ["H", 0.1667, 0.6667, 0.2482], ["H", 0.3333, 0.0, 0.2482], ["H", 0.1667, 0.1667, 0.2482], ["H", 0.3333, 0.5, 0.2482], ["H", 0.5, 0.8333, 0.2482], ["H", 0.5, 0.3333, 0.2482], ["H", 0.6667, 0.6667, 0.2482], ["H", 0.8333, 0.0, 0.2482], ["H", 0.6667, 0.1667, 0.2482], ["H", 0.8333, 0.5, 0.2482], ["H", 0.0, 0.8333, 0.2482], ["H", 0.0, 0.3333, 0.2482], ["O", 0.7226, 0.3791, 0.7627], ["Ga", 0.1126, 0.3104, 0.7415], ["O", 0.3439, 0.9938, 0.6642], ["O", 0.2037, 0.3525, 0.8147], ["Ga", 0.8366, 0.9965, 0.949], ["O", 0.4281, 0.6874, 0.8641], ["Ga", 0.5849, 0.7535, 0.8899], ["O", 0.2924, 0.368, 0.7213], ["O", 0.6549, 0.3329, 0.6122], ["O", 0.9032, 0.0306, 0.8101], ["O", 0.5394, 0.3188, 0.9162], ["O", 0.8279, 0.6559, 0.6131], ["Ga", 0.476, 0.1709, 0.8871], ["O", 0.5602, 0.6684, 0.6659], ["O", 0.8968, 0.2522, 0.7855], ["Ba", 0.8706, 0.8411, 0.654], ["Ga", 0.9616, 0.9716, 0.7493], ["O", 0.457, 0.6879, 0.8018], ["Ba", 0.2226, 0.3263, 0.8696], ["Ba", 0.6939, 0.9631, 0.7126], ["O", 0.4912, 0.0012, 0.6119], ["O", 0.9611, 0.2721, 0.7199], ["O", 0.3505, 0.1347, 0.8567], ["Ga", 0.2488, 0.2747, 0.9411], ["O", 0.0007, 0.8102, 0.9137], ["Ba", 0.2026, 0.691, 0.6538], ["O", 0.3553, 0.6669, 0.613], ["Ga", 0.0388, 0.2109, 0.7985], ["Ga", 0.8653, 0.5357, 0.639], ["O", 0.8479, 0.705, 0.8169], ["O", 0.8454, 0.9807, 0.9118], ["O", 0.1617, 0.836, 0.9655], ["O", 0.7757, 0.9435, 0.7611], ["Ga", 0.3311, 0.4947, 0.7906], ["O", 0.9068, 0.3929, 0.6654], ["Ga", 0.0124, 0.9794, 0.902], ["O", 0.3441, 0.6825, 0.965], ["O", 0.2199, 0.4951, 0.7596], ["Ga", 0.7409, 0.1897, 0.8459], ["O", 0.1306, 0.7794, 0.865], ["O", 0.6273, 0.0007, 0.8232], ["O", 0.947, 0.9589, 0.7114], ["Ga", 0.7366, 0.0526, 0.7869], ["O", 0.4254, 0.1894, 0.7431], ["Ba", 0.2402, 0.7641, 0.9104], ["O", 0.1739, 0.8498, 0.6121], ["Ga", 0.4483, 0.3698, 0.7405], ["O", 0.5238, 0.8432, 0.9141], ["Ga", 0.3219, 0.5624, 0.7197], ["Ga", 0.5093, 0.3549, 0.6315], ["Ba", 0.697, 0.6732, 0.7738], ["O", 0.6441, 0.2975, 0.9656], ["O", 0.0166, 0.1814, 0.6651], ["O", 0.3998, 0.037, 0.9154], ["Ga", 0.8609, 0.4105, 0.7904], ["O", 0.8263, 0.6637, 0.966], ["O", 0.6471, 0.6313, 0.902], ["Ba", 0.2249, 0.1103, 0.6922], ["O", 0.0315, 0.9894, 0.8624], ["O", 0.145, 0.3125, 0.9657], ["Ga", 0.6086, 0.2022, 0.743], ["O", 0.1942, 0.9232, 0.8098], ["O", 0.7463, 0.3319, 0.8227], ["O", 0.9845, 0.9766, 0.9661], ["O", 0.3442, 0.4302, 0.9167], ["O", 0.9663, 0.679, 0.6663], ["Ga", 0.3326, 0.0064, 0.6271], ["Ga", 0.5051, 0.8375, 0.9512], ["O", 0.451, 0.428, 0.7776], ["Ga", 0.5375, 0.7986, 0.8346], ["O", 0.0081, 0.0206, 0.6129], ["O", 0.0203, 0.5952, 0.7886], ["O", 0.4025, 0.3385, 0.6638], ["Ga", 0.5328, 0.4884, 0.9265], ["O", 0.5792, 0.0551, 0.7684], ["Ba", 0.4617, 0.1974, 0.8023], ["O", 0.0951, 0.1616, 0.764], ["Ba", 0.8306, 0.3252, 0.9283], ["O", 0.6788, 0.4596, 0.6587], ["Ba", 0.3134, 0.7912, 0.7699], ["O", 0.1794, 0.5211, 0.6944], ["O", 0.9924, 0.5157, 0.6135], ["Ga", 0.0232, 0.3383, 0.6834], ["O", 0.8273, 0.1476, 0.9654], ["Ga", 0.5529, 0.5005, 0.6802], ["O", 0.5022, 0.5016, 0.6109], ["O", 0.9049, 0.1867, 0.8576], ["Ba", 0.8461, 0.637, 0.8653], ["Ba", 0.8586, 0.4985, 0.7102], ["O", 0.6685, 0.8268, 0.6128], ["O", 0.8431, 0.1688, 0.6127], ["Ga", 0.0159, 0.1902, 0.627], ["Ga", 0.4753, 0.1602, 0.9457], ["O", 0.4983, 0.999, 0.966], ["O", 0.3283, 0.1756, 0.9649], ["O", 0.6581, 0.212, 0.8774], ["O", 0.5961, 0.5094, 0.7182], ["Ga", 0.0143, 0.766, 0.7974], ["O", 0.4488, 0.7407, 0.7296], ["O", 0.7068, 0.8357, 0.8566], ["O", 0.6701, 0.8446, 0.9666], ["O", 0.9914, 0.4971, 0.9636], ["Ga", 0.5139, 0.6661, 0.6286], ["Ga", 0.8758, 0.0048, 0.8481], ["Ga", 0.1853, 0.9494, 0.8486], ["O", 0.9875, 0.824, 0.7619], ["O", 0.1622, 0.1501, 0.9121], ["O", 0.5072, 0.4944, 0.9646], ["Ga", 0.9906, 0.8063, 0.9514], ["Ba", 0.6662, 0.1667, 0.6534], ["O", 0.3532, 0.1793, 0.612], ["O", 0.1723, 0.3427, 0.6116], ["O", 0.6644, 0.1913, 0.7081]]}, "definitions": "The barrier for holes is the channel's valence edge less the insulator's, and that for electrons is the insulator's conduction edge less the channel's. By our own rule, the glass's valence edge passes over one filled level for every 20 anions, which in oxides usually puts it 0.2 to 0.7 eV under the highest, and with nitrogen can put it further. Its conduction edge passes over up to as many empty levels that are spread over fewer than ten atoms.", "run_times": ["r²SCAN and HSE06 on the channel's crystal (8 atoms): 8 s on 16 vCPUs (Intel Xeon).", "melt, quench and vibrations of the glass with PET-MAD, 6 runs (113 atoms): 2,467 to 2,678 s each on 4 vCPUs (AMD EPYC).", "r²SCAN relaxation of the glass in the DFT code, 6 runs (113 atoms): 236 to 598 s each on 16 vCPUs (AMD EPYC, Intel Xeon).", "levels of the glass in the DFT code, once with HSE06 and twice with dielectric-dependent PBE0, 6 runs (113 atoms): 511 to 1,018 s each on 16 vCPUs (AMD EPYC, Intel Xeon).", "melt and quench of the insulator on the channel with PET-MAD, 10 runs (281 atoms): 653 to 2,136 s each on 16 vCPUs (AMD EPYC, Intel Xeon).", "r²SCAN relaxation of the stack in the DFT code, 10 runs (377 atoms): 212 to 512 s each on 16 vCPUs (Intel Xeon)."]}